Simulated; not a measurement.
{"formula": "C20H10O2", "space_group": "C2/c", "property": "refractive index and optical absorption", "method": {"name": "r²SCAN+rVV10 by independent particles, moved to HSE06's gap, without excitons, local fields, phonons or spin–orbit coupling", "program": "dft", "known_error": "In our tests on three crystals of molecules or rare-gas atoms the refractive index was 6 to 9% too high, partly because their relaxed cells are denser than the measured ones."}, "notes": ["Local fields, which are strong in a molecule or a molecular ion, would lower the index most along its bonds, and can halve the birefringence, though they hardly changed a carbonate's.", "The onsets rest on HSE06's gap, which is too narrow in such crystals, and leave out excitons, which lower a real edge and so take back much of that error, or reverse it. In our two tests, that gap lay 0.3 and 0.4 eV above the measured edge of absorption.", "Coordinates of k are in the reciprocal axes of the conventional cell."], "caution": "The crystal's structure or ground state is in some doubt; see the notes after the results.", "values": {"refractive_index_at_long_wavelengths": 2.06, "electronic_permittivity": 4.23, "refractive_index_at_589_nm": 2.3, "refractive_index_at_589_nm_by_polarisation": {"along c": 2.16, "along b": 2.31, "along a": 2.44}, "birefringence_at_long_wavelengths": 0.332, "birefringence_at_589_nm": 0.286, "abbe_number": null, "onset_of_direct_absorption_at_1_per_μm_eV": 2.55, "onset_above_band_gap_eV": 0.0, "onset_of_direct_absorption_at_10_per_μm_eV": 2.55, "direct_absorption_at_589_nm_per_μm": 0, "efficiency_of_an_ideal_solar_cell_0.5_μm_thick_by_direct_absorption_percent": 10.0}, "structure": {"cell": {"a": 15.693, "b": 4.883, "c": 15.862, "beta": 90.29}, "sites": [["C", "8f", 0.0712, 0.1199, 0.3773], ["C", "8f", 0.1057, 0.3228, 0.3243], ["C", "8f", 0.1085, 0.4167, 0.582], ["C", "8f", 0.1256, 0.033, 0.9268], ["C", "8f", 0.1443, 0.3838, 0.0292], ["C", "8f", 0.1612, 0.2551, 0.631], ["C", "8f", 0.1919, 0.3723, 0.3203], ["C", "8f", 0.2144, 0.0101, 0.423], ["C", "8f", 0.2312, 0.3493, 0.0268], ["C", "8f", 0.2488, 0.2144, 0.3695], ["H", "8f", 0.003, 0.0884, 0.3813], ["H", "8f", 0.04, 0.3895, 0.5819], ["H", "8f", 0.0627, 0.4463, 0.2864], ["H", "8f", 0.1339, 0.0999, 0.6719], ["H", "8f", 0.2168, 0.5312, 0.2797], ["O", "8f", 0.091, 0.2258, 0.98]], "relaxed_in": "r²SCAN+rVV10", "starting_structure": "a measured one from the Crystallography Open Database"}, "ground_state": {"method": "r²SCAN+rVV10", "program": "dft", "energy_above_hull_meV_per_atom": 206, "magnetic_order": "none"}, "notes_on_the_results": {"notes": ["Every transition is moved up by 0.56 eV, which makes the least direct gap 2.55 eV, as in HSE06. That is also its band gap.", "The transition across r²SCAN+rVV10's least direct gap, at the zone-boundary point k = (0.5, 0.5, −0.5), is weak: its Kane energy 2|p|²/m is 0.68 eV, as a mean over polarisations. The first transition at that point whose mean Kane energy is 1 eV or more lies 1.29 eV higher. But absorption is strong just above that gap, so the transition across the least direct gap doesn't describe the edge.", "Some polarisation reaches 1 per μm at 2.55 eV, and each has done so by 3.12 eV. But they don't all reach it at once until 3.92 eV.", "Up to 10 eV, the mean ε₂, smoothed by 0.1 eV, has 7 peaks, of which the lowest in energy and the most prominent are 4.4 at 2.7 eV, 6.4 at 4.0 eV, 6.8 at 5.1 eV and 3.5 at 5.9 eV.", "The mean index rises by 1.0697 from 656 to 486 nm, for an Abbe number of 1.2, which doesn't count, since the crystal absorbs at or near those wavelengths.", "Sunlight (AM1.5G) offers 5.7 mA/cm² above the band gap of 2.55 eV, of which a film 500 nm thick on a mirror, with no reflection at its front, absorbs 4.8. With only the radiative loss of a perfect absorber with that gap, a film's efficiency would be 10.0%.", "The remaining notes are on the crystal's structure and ground state.", "Its volume ends 5% smaller than in the measured structure from which it began. The calculation leaves out thermal and zero-point expansion.", "In our tests on crystals of molecules, so narrow a gap in r²SCAN+rVV10 was typically 25 to 40% narrower than HSE06's, which may itself be too narrow."]}, "run_times": {"this_property": ["HSE06 single point with band energies (64 atoms, 25 k-points, bands at 5 k-points): 66 s on 32 vCPUs (Intel Xeon).", "r²SCAN+rVV10 single point with independent-particle optics (64 atoms, 40 k-points, 20-point k-mesh for the optics, 252 bands, k·p interpolation between the k-points): 29 s on 16 vCPUs (AMD EPYC).", "r²SCAN+rVV10 single point with independent-particle optics (64 atoms, 40 k-points, 1 k-point for the optics, 82 empty bands): 31 s on 16 vCPUs (AMD EPYC).", "Together these used 51 vCPU-minutes."]}}